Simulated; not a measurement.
{"formula": "GdCrI6", "space_group": "C2", "property": "relaxed structure and formation energy", "method": {"name": "r²SCAN+U+rVV10 (U = 1 eV on Cr)", "program": "our DFT code", "known_error": "On oxides and halides with a U in our tests, it missed measured formation enthalpies by 0.03 eV per atom and volumes by 2% on average. Its competing phases and elements may have used any of our builds. Put on one zero, their energies agreed within 0.13 meV per atom in nine of ten, but about one magnetic run in fifty ended in another state."}, "notes": ["The values with spin–orbit coupling rest on a further run, with no atom moved and the spins started along c. All the others leave it out. In our tests on six compounds, our DFT code and VASP differed by 0.01 eV per atom on average in the coupling's effect on the formation energy.", "The hull is built from a list of measured and predicted phases of these elements, in the same method. Most of those were relaxed by a learned potential and then loosely by DFT, which in a few left the potential's cell as it was.", "The energies of the metals with a U, and of O₂, F₂ and Cl₂, each have a shift that is fitted to measured formation enthalpies.", "A label such as I1 counts that element's sites, in the structure's order.", "Through its 6 I, Gd shares edges with 3 Cr. Through its 6 I, Cr shares edges with 3 Gd.", "Our list of phases has no other structure of this formula, so none was compared.", "In our tests on five chlorides and bromides, the gap in r²SCAN with a U was up to 1.5 eV too narrow.", "With spin–orbit coupling a gap in r²SCAN+U+rVV10 is usually too narrow, so it needn't be nearer the real one than the gap without.", "r²SCAN+U+rVV10 can choose the wrong magnetic order, or give one to a crystal that really has none."], "caution": "Some of these results are doubtful; see the notes after them.", "values": {"formation_energy_eV_per_atom": -1.05, "energy_above_hull_meV_per_atom": 30, "band_gap_eV": 1.18, "gap_is_direct": false, "least_direct_gap_eV": 1.39, "density_g_per_cm3": 5.17, "volume_Å3_per_atom": 38.97, "magnetic_order": "ferromagnetic", "kind_of_order_is_decided_in_this_method": false, "net_moment_μB_per_formula_unit": 10.0, "formation_energy_with_spin_orbit_eV_per_atom": -1.035, "band_gap_with_spin_orbit_eV": 0.92, "dimensions_of_bonding": 2, "is_polar": true, "nearest_neighbours_Å": {"Cr–I": 2.76, "Gd–I": 3.03}, "neighbours": {"Gd": "6 I (2 at 3.03 and 4 at 3.04 Å) [GdI₆ octahedron, angles 82 to 93°]", "Cr": "6 I (2 at 2.76 and 4 at 2.78 Å) [CrI₆ octahedron]", "I1": "1 Cr at 2.78 Å and 1 Gd at 3.04 Å", "I2": "1 Cr at 2.76 Å and 1 Gd at 3.03 Å", "I3": "1 Cr at 2.78 Å and 1 Gd at 3.04 Å"}, "lowest_mixture_of_other_formulas": [{"formula": "CrI3", "space_group": "P3_112", "share_of_atoms": 0.5, "formation_energy_eV_per_atom": -0.566, "structure_is_from": "the Materials Project"}, {"formula": "GdI3", "space_group": "R-3", "share_of_atoms": 0.5, "formation_energy_eV_per_atom": -1.594, "structure_is_by_analogy": true}], "energy_above_that_mixture_meV_per_atom": 30}, "structure": {"cell": {"a": 7.275, "b": 12.592, "c": 7.213, "beta": 109.33}, "sites": [["Gd", "2a", 0, 0, 0], ["Cr", "2a", 0, 0.6674, 0], ["I", "4c", 0.2338, 0.8197, 0.2469], ["I", "4c", 0.2287, 0.6695, 0.7613], ["I", "4c", 0.2303, 0.5136, 0.2438]], "relaxed_in": "r²SCAN+U+rVV10 (U = 1 eV on Cr)", "before_relaxation": {"source": "a calculated one from the Open Quantum Materials Database", "space_group": "C2", "cell": {"a": 7.429, "b": 12.88, "c": 7.741, "beta": 108.16}, "sites": [["Gd", "2a", 0, 0, 0], ["Cr", "2a", 0, 0.6677, 0], ["I", "4c", 0.2141, 0.8189, 0.2277], ["I", "4c", 0.2277, 0.6637, 0.7786], ["I", "4c", 0.2294, 0.5205, 0.2253]]}}, "notes_on_the_results": {"notes": ["DFT reaches this structure both by itself and after a learned potential has taken the relaxation's first steps. No distortion of lower symmetry was looked for, except any that an order of spins or orbitals brings, so the crystal may be unstable against one.", "The strongest bonds, judged by their lengths, form layers, and the shortest contact between those is I–I at 4.12 Å.", "The formation energy is relative to ferromagnetic hcp Gd, Cr's fitted energy and solid I₂.", "The magnetic order is undecided, since the lowest states are too close to rank with confidence.", "The gap depends on the order: in r²SCAN+U+rVV10 and on the same k-points, another state, with opposed spins and no net moment, has a gap that is 0.22 eV wider.", "Occupations of the d shells' natural orbitals, out of 1 for each spin, with U = 1 eV on Cr: Cr, majority 0.99 × 3, 0.52 × 2 and minority 0.24, 0.23, 0.06 × 3.", "The band gap is indirect, from the zone-boundary point k = (0, 1, 0) to the zone-boundary point k = (0, 1, 0.5). Both edges of the gap belong to the majority spin. The least direct gap within one spin lies at a point near k = (0.17, 0, −0.08). Here k is in the reciprocal axes of the conventional cell."]}, "run_times": {"relaxation_and_ground_state": ["The learned potential PET-OMat, first guess at the structure, which DFT may not use (8 atoms): 10 s on 4 vCPUs (AMD EPYC).", "Our DFT code, r²SCAN+U+rVV10 single point, 7 runs (8 atoms, spin-polarised): from 26 s (36 k-points, light settings) to 37 s (4×4×4 k-mesh, light settings) on 4 vCPUs (Intel Xeon), summing to 3.6 min.", "Our DFT code, r²SCAN+U+rVV10 single point, 18 runs (spin-polarised, light settings): from 6 s (16 atoms, 20 k-points) to 35 s (32 atoms, 16 k-points) on 16 vCPUs, summing to 6.0 min.", "Our DFT code, r²SCAN+U+rVV10 relaxation, 9 runs (spin-polarised): from 14 s (8 atoms, 3×3×3 k-mesh, 2 steps) to 3.3 min (32 atoms, 48 k-points, 4 steps) on 16 vCPUs, summing to 8.7 min.", "Our DFT code, r²SCAN+U+rVV10 single point with band energies, 3 runs (8 atoms, 192 k-points, spin-polarised): from 20 s (bands at 83 k-points) to 41 s (bands at 11 k-points) on 16 vCPUs, summing to 82 s.", "Our DFT code, r²SCAN+U+rVV10 single point with band energies (8 atoms, 3×3×3 k-mesh, bands at 14 k-points, spin-polarised): 38 s on 4 vCPUs (Intel Xeon).", "Our DFT code, r²SCAN+U+rVV10+SOC single point with band energies, 2 runs (8 atoms, 3×3×3 k-mesh): 32 s (with a search for the band edges over many further k-points) and 33 s (bands at 14 k-points) on 16 vCPUs (Intel Xeon).", "Together these used 4.9 vCPU-hours."]}}